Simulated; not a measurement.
{"formula": "NiTa2O6", "space_group": "P4_2/mnm", "property": "the electronic and static permittivities, Born charges and optical vibrations at Γ", "method": {"name": "the dielectric response, starting from the crystal as relaxed in r²SCAN+U (U = 2.4 eV on Ni)", "program": "our DFT code", "run_in": "r²SCAN+U, with HSE06's ε∞", "by_quantity": ["birefringence: HSE06, on the structure from r²SCAN+U, of the electrons alone, at long wavelengths; in size", "electronic permittivity: HSE06, on the structure from r²SCAN+U", "refractive index: HSE06, on the structure from r²SCAN+U, of the electrons alone, at long wavelengths"], "in_general": "Perturbation theory gives the electronic permittivity and, except in most magnets, the Born charges. Where it can't take the ground state's functional, another stands in. Harmonic vibrations give the ions' part. Against measurements, r²SCAN's electronic permittivity was typically 5% off (HSE06's 2%), at worst 31% high or 66% low, and the top frequency 3%. Across 120 crystals, r²SCAN's static permittivity was typically 4% off below 20, and 21% above. Our DFT code gives the electrons' response and force constants. A repeat uses VASP. Our own scripts take slopes where runs give only forces or Berry phases, impose symmetry and sum rules, find the modes, and apply Gonze and Lee's formulas."}, "caution": "Some of these results are doubtful; see the notes after them.", "structure": {"cell": {"a": 4.73, "c": 9.114}, "sites": [["Ni", "2a", 0, 0, 0], ["Ta", "4e", 0, 0, 0.3314], ["O", "4f", 0.31, 0.31, 0], ["O", "8j", 0.2971, 0.2971, 0.3255]], "relaxed_in": "r²SCAN+U (U = 2.4 eV on Ni)", "starting_structure": "a measured one from the Crystallography Open Database"}, "values": {"electronic_permittivity": "4.81 (in HSE06, on the structure from r²SCAN+U)", "static_permittivity": 29.6, "refractive_index": "2.194 (in HSE06, on the structure from r²SCAN+U)", "birefringence": "0.1 (in HSE06, on the structure from r²SCAN+U)", "lowest_optical_vibration_at_Γ_in_cm⁻¹": "28 (in r²SCAN+U)", "highest_vibration_at_Γ_without_the_longitudinal_shift_in_cm⁻¹": "886 (in r²SCAN+U)", "highest_vibration_at_Γ_with_the_longitudinal_shift_in_cm⁻¹": 886}, "notes_on_the_results": {"notes": ["Our DFT code calculated the vibrations at Γ and the Born charges in r²SCAN+U, from the forces and the Berry phases with atoms moved, for the relaxed crystal, in its magnetic order and averaged over that order's domains. Perturbation theory here doesn't take that functional with spin, so the electronic permittivity is HSE06's, on the same structure. The field's k-mesh was a little too coarse. So the response is corrected by half of the change that PBEsol+U shows from that mesh to a converged one, since HSE06's electronic permittivity changed by about that share in our tests. Uncorrected, its mean is 4.79. In our tests HSE06's electronic permittivity was 5% below the measured one in MnO, and 7 to 25% below PBEsol+U's in four oxides.", "Electronic permittivity ε∞, with the ions held: 4.66 in the plane of a and b and 5.11 along c, with a mean of 4.81. Well below the gap and above the vibrations, the mean gives a refractive index of 2.194, and the birefringence is 0.100, with the higher index for a field along c.", "Born charges in e, as means over directions: Ni +2.28 (principal values +1.85, +2.46 and +2.53), Ta +7.31 (principal values +6.13, +7.83 and +7.97), O1 −2.67 (principal values −3.99, −2.80 and −1.21), O2 −2.89 (principal values −5.22, −2.19 and −1.27).", "Static permittivity, with the ions free and the cell held: 27.6 in the plane of a and b and 33.6 along c, with a mean of 29.6. Of the 24.8 that the ions add to the mean, 8.02 comes from the vibration at 279 cm⁻¹ (kinetic energy 72% O and 22% Ni), 5.95 from that at 240 cm⁻¹ (41% Ni, 30% O and 28% Ta) and 3.26 from that at 195 cm⁻¹ (59% Ni, 26% Ta and 15% O). The polar vibrations' mean frequency, weighted by what each adds and taken over inverse squares, is 256 cm⁻¹.", "Optical vibrations at Γ, without the longitudinal shift, run from 28 to 886 cm⁻¹, and number 51. The lowest one's kinetic energy is 99% Ta, and the highest one's 99% O. With the field that a long polar wave brings, the polar vibrations reach 875 cm⁻¹ at most, so the highest frequency is still the 886 of one that isn't polar.", "For comparison, the crystal was relaxed again and calculated wholly in PBEsol, with a U of 6.2 eV on Ni. Its volume there is 0.2% smaller. That gives a mean electronic permittivity of 5.66 and a static one of 30.6, with the lowest vibration at 32 cm⁻¹."], "on_the_method": {"caveats": ["Our DFT code calculated the vibrations at Γ and the Born charges in r²SCAN+U, from the forces and the Berry phases with atoms moved, for the relaxed crystal, in its magnetic order and averaged over that order's domains. Perturbation theory here doesn't take that functional with spin, so the electronic permittivity is HSE06's, on the same structure. The field's k-mesh was a little too coarse. So the response is corrected by half of the change that PBEsol+U shows from that mesh to a converged one, since HSE06's electronic permittivity changed by about that share in our tests. Uncorrected, its mean is 4.79. In our tests HSE06's electronic permittivity was 5% below the measured one in MnO, and 7 to 25% below PBEsol+U's in four oxides."]}}, "run_times": {"this_calculation": ["Our DFT code, r²SCAN+U finite-difference Γ-point phonons with their ground state (36 atoms, 24 k-points, spin-polarised): 50 min on 16 vCPUs (Intel Xeon).", "Our DFT code, r²SCAN+U single point with Berry-phase polarisation, 31 runs (36 atoms, 45 k-points, spin-polarised): 1.9 to 6.0 min each on 16 vCPUs, summing to 1.7 h.", "Our DFT code, HSE06 single point (36 atoms, 12 k-points, spin-polarised): 5.2 min on 16 vCPUs (Intel Xeon).", "Our DFT code, HSE06 DFPT permittivity and Born charges with their ground state (36 atoms, 12 k-points, spin-polarised): 31 min on 32 vCPUs (AMD EPYC).", "Our DFT code, PBEsol+U single point (36 atoms, 24 k-points, spin-polarised): 49 s on 4 vCPUs (AMD EPYC).", "Our DFT code, PBEsol+U single point, 2 runs (36 atoms, 90 k-points, spin-polarised): 24 to 35 s each on 16 vCPUs (AMD EPYC).", "Our DFT code, PBEsol+U single point with band energies, 4 runs (36 atoms, 90 k-points, spin-polarised): from 36 s (bands at 15 k-points) to 3.4 min (bands at 55 k-points) on 16 vCPUs (AMD EPYC), summing to 6.0 min.", "Our DFT code, PBEsol+U DFPT permittivity and Born charges with their ground state, 2 runs (36 atoms, spin-polarised): 3.2 min (12 k-points) and 7.4 min (24 k-points, 96-point k-mesh for the field's response in a reduced basis) on 16 vCPUs (AMD EPYC).", "Our DFT code, PBEsol+U relaxation (36 atoms, 24 k-points, spin-polarised, 6 steps): 95 s on 16 vCPUs (Intel Xeon).", "Our DFT code, PBEsol+U DFPT Γ-point phonons, permittivity and Born charges with their ground state (36 atoms, 24 k-points, 96-point k-mesh for the field's response in a reduced basis, spin-polarised): 44 min on 16 vCPUs (AMD EPYC).", "Together these used 75 vCPU-hours."]}}